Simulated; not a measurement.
{"formula": "C", "space_group": "Fd-3m", "property": "relaxed structure and ground state", "method": {"name": "vdW-DF-cx", "program": "VASP 6.6.1", "in_general": "The crystal is relaxed with density functional theory in VASP, a plane-wave PAW code, using vdW-DF-cx, a nonlocal van der Waals functional, with spin. DFT starts from a learned potential's guess (PET-MAD or PET-OMat) where that lies near the starting structure, and from the starting structure too where the guess goes far. A few collinear magnetic orders are tried wherever a moment survives, and the relaxation keeps the starting symmetry unless such an order lowers it. All this is at 0 K, for perfectly ordered crystals, without zero-point energy, spin–orbit coupling or a Hubbard U. VASP gives the energies, forces and stresses, and our own optimiser moves the atoms and the cell, with the stress corrected for the finite cutoff."}, "structure": {"origin_choice": 2, "cell": {"a": 3.565}, "sites": [["C", "8a", 0.125, 0.125, 0.125]], "relaxed_in": "vdW-DF-cx", "starting_structure": "a measured one from the Crystallography Open Database", "before_relaxation": {"space_group": "Fd-3m", "origin_choice": 2, "cell": {"a": 3.567}, "sites": [["C", "8a", 0.125, 0.125, 0.125]]}}, "values": {"volume_Å3_per_atom": 5.66, "density_g_per_cm3": 3.52, "formation_energy_eV_per_atom": -0.002, "band_gap_eV": 4.09, "least_direct_gap_eV": 5.6, "magnetic_order": "none"}, "measured": ["Measured at 293 K: a = 3.567 Å (Houben et al., Journal of Applied Crystallography, 2023; COD 2300702). The relaxed volume is 0.2% smaller."], "notes_on_the_results": {"notes": ["Relaxed C: space group Fd-3m, 2 atoms in the primitive cell, 5.66 Å³ per atom, 3.52 g/cm³", "Neighbours: C has 4 C at 1.54 Å.", "Formation energy: −0.002 eV per atom, from graphite (space group P6_3/mmc).", "Magnetism: no moments survive from a start with parallel spins.", "Band gap (vdW-DF-cx): 4.09 eV, indirect, from Γ to a point near k = (0.73, 0, 0). The least direct gap is 5.60 eV, at Γ. Here k is in the reciprocal axes of the conventional cell."]}, "run_times": {"this_calculation": ["VASP, vdW-DF-cx single point, 2 runs (2 atoms): 8 s (12×12×12 k-mesh) and 9 s (7×7×7 k-mesh, spin-polarised, light settings) on 16 vCPUs (AMD EPYC).", "The learned potential PET-OMat, finite-difference Hessian to precondition DFT's relaxation (2 atoms): 10 s on 4 vCPUs (AMD EPYC).", "VASP, vdW-DF-cx relaxation (2 atoms, 7×7×7 k-mesh, 2 steps): 7 s on 16 vCPUs (AMD EPYC).", "VASP, vdW-DF-cx single point with band energies (2 atoms, 9×9×9 k-mesh, bands at 154 k-points): 12 s on 16 vCPUs (AMD EPYC).", "Together these used 10 vCPU-minutes."]}}